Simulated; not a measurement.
{"formula": "ZrI3", "space_group": "Pmmn", "property": "relaxed structure and ground state", "method": {"name": "optB88-vdW", "program": "VASP 6.6.1", "in_general": "The crystal is relaxed with density functional theory in VASP, a plane-wave PAW code, using optB88-vdW, a nonlocal van der Waals functional, with spin. DFT starts from a learned potential's guess (PET-MAD or PET-OMat) where that lies near the starting structure, and from the starting structure too where the guess goes far. A few collinear magnetic orders are tried wherever a moment survives, and the relaxation keeps the starting symmetry unless such an order lowers it. All this is at 0 K, for perfectly ordered crystals, without zero-point energy, spin–orbit coupling or a Hubbard U. VASP gives the energies, forces and stresses, and our own optimiser moves the atoms and the cell, with the stress corrected for the finite cutoff.", "caveats": ["An early structure has it in P6₃/mcm. This is the later one, in Pmmn, with Zr in pairs."]}, "values": {"volume_Å3_per_atom": 37.97, "density_g_per_cm3": 5.16, "formation_energy_eV_per_atom": -0.985, "band_gap_eV": 0.0, "magnetic_order": "none"}, "structure": {"origin_choice": 2, "cell": {"a": 6.534, "b": 12.675, "c": 7.335}, "sites": [["Zr", "4f", 0.0001, 0.25, 0.2486], ["I", "2a", 0.25, 0.25, 0.9179], ["I", "2b", 0.25, 0.75, 0.4207], ["I", "4e", 0.25, 0.0842, 0.4142], ["I", "4e", 0.25, 0.5841, 0.916]], "relaxed_in": "optB88-vdW", "starting_structure": "a calculated one from the Materials Project", "before_relaxation": {"space_group": "Pmmn", "origin_choice": 2, "cell": {"a": 6.68, "b": 13.194, "c": 7.6}, "sites": [["Zr", "4f", 0.0178, 0.25, 0.2469], ["I", "2a", 0.25, 0.25, 0.9266], ["I", "2b", 0.25, 0.75, 0.4424], ["I", "4e", 0.25, 0.0904, 0.4076], ["I", "4e", 0.25, 0.595, 0.9081]]}}, "notes_on_the_results": {"notes": ["Relaxed ZrI₃: space group Pmmn, which is within 0.1 Å of space group P6_3/mcm, 16 atoms in the primitive cell, 37.97 Å³ per atom, 5.16 g/cm³", "Neighbours: Zr has 6 I (3 at 2.92 and 3 at 2.93 Å) and 2 Zr at 3.27 Å [ZrI₆ octahedron]. I1 has 2 Zr at 2.92 Å (68° apart). I2 has 2 Zr at 2.93 Å (68° apart). I3 has 2 Zr at 2.93 Å (68° apart). I4 has 2 Zr at 2.92 Å (68° apart).", "The strongest bonds, judged by their lengths, form chains, and the shortest contact between those is I–I at 4.09 Å.", "Formation energy: −0.985 eV per atom, from hcp Zr (space group P6_3/mmc) and solid I₂ (space group Cmce).", "Magnetism: no moments. No lower state came from starting with parallel or opposed spins.", "Band gap (optB88-vdW): none, so it is a metal. The density of states at the Fermi level, averaged over about 0.1 eV, is 0.45 per eV per atom."]}, "run_times": {"this_calculation": ["The learned potential PET-MAD, first guess at the structure, which DFT may not use (16 atoms): 13 s on 4 vCPUs (AMD EPYC).", "VASP, optB88-vdW single point, 10 runs (light settings): from 39 s (16 atoms, 24 k-points) to 5.8 min (32 atoms, 12 k-points, spin-polarised) on 32 vCPUs, summing to 18 min.", "The learned potential PET-OMat, finite-difference Hessian to precondition DFT's relaxation, 4 runs (16 atoms): 11 to 12 s each on 4 vCPUs (Intel Xeon), summing to 47 s.", "VASP, optB88-vdW relaxation, 4 runs (16 atoms): from 3.4 min (36 k-points, 3 steps) to 18 min (36 k-points, 13 steps) on 32 vCPUs (AMD EPYC), summing to 36 min.", "VASP, optB88-vdW single point with band energies (16 atoms, 72 k-points, bands at 72 k-points): 3.9 min on 32 vCPUs (AMD EPYC).", "Together these used 31 vCPU-hours."]}}